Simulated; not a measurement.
{"formula": "HfZr2Pd4Sb4", "space_group": "Pm", "property": "Mössbauer parameters", "of": {"nucleus": "121Sb"}, "method": {"name": "r²SCAN", "program": "dft", "known_error": "In our tests its isomer shifts missed 16 measured ones by 0.5 mm/s on average, and its quadrupole couplings missed 83 measured ones of various elements, three of them Sb's, by 10% in the median."}, "notes": ["The parameters are for atoms at rest. Velocities are for the γ ray of 37.13 keV. The coupling is eQVzz, for the ground level's tabulated quadrupole moment Q of −543 mb (Stone, IAEA, INDC(NDS)-0833, 2021). A site's number counts its element's sites in the structure's order.", "The isomer shift is against InSb, from the density at the nucleus by a straight line that is fitted to the measured shifts of 16 sites. In our tests that line put InSb itself at +0.47 mm/s, and not at zero. How well it ranks similar crystals hasn't been tested.", "Spin–orbit coupling is left out, which can move the gradients at and beside Hf and Sb. In our tests it moved some heavy elements' by next to nothing, and Bi's in Bi₂Se₃ by over half."], "values": {"sites": {"Sb1": {"isomer_shift_mm_per_s": 1.66, "quadrupole_coupling_mm_per_s": -7.32, "Vzz_1e21_V_per_m2": 16.7, "asymmetry": 0.17, "Vzz_axis": "towards a neighbouring Pd"}, "Sb2": {"isomer_shift_mm_per_s": 2.58, "quadrupole_coupling_mm_per_s": -3.62, "Vzz_1e21_V_per_m2": 8.25, "asymmetry": 0.32, "Vzz_axis": "at 54° to its shortest bond (to Pd)"}, "Sb3": {"isomer_shift_mm_per_s": 1.85, "quadrupole_coupling_mm_per_s": -1.93, "Vzz_1e21_V_per_m2": 4.41, "asymmetry": 0.56, "Vzz_axis": "at 44° to its shortest bond (to Pd)"}, "Sb4": {"isomer_shift_mm_per_s": 1.08, "quadrupole_coupling_mm_per_s": 9.74, "Vzz_1e21_V_per_m2": -22.2, "asymmetry": 0.76, "Vzz_axis": "towards a neighbouring Zr"}}, "mean_isomer_shift_mm_per_s": 1.79}, "structure": {"cell": {"a": 6.899, "b": 4.183, "c": 7.979, "beta": 90.77}, "sites": [["Hf", "1a", 0, 0, 0], ["Zr", "1b", 0.0735, 0.5, 0.3968], ["Zr", "1b", 0.5618, 0.5, 0.5014], ["Pd", "1a", 0.3804, 0, 0.2687], ["Pd", "1a", 0.9049, 0, 0.6401], ["Pd", "1b", 0.1468, 0.5, 0.7664], ["Pd", "1b", 0.6841, 0.5, 0.1366], ["Sb", "1a", 0.3003, 0, 0.6025], ["Sb", "1a", 0.7856, 0, 0.3198], ["Sb", "1b", 0.2895, 0.5, 0.0773], ["Sb", "1b", 0.7509, 0.5, 0.8169]], "relaxed_in": "r²SCAN", "starting_structure": "a calculated one from the Open Quantum Materials Database"}, "ground_state": {"method": "r²SCAN", "program": "dft", "energy_above_hull_meV_per_atom": 86, "magnetic_order": "none"}, "notes_on_the_results": {"notes": ["By Löwdin's projections, Sb1's valence shell holds 1.52 s and 3.64 p electrons, of which the p orbital along the axis of Vzz holds 1.14 electrons, and the two across it 1.25 each on average; Sb2's valence shell holds 1.47 s and 3.75 p electrons, of which the p orbital along the axis of Vzz holds 1.23 electrons, and the two across it 1.26 each on average; Sb4's valence shell holds 1.56 s and 3.60 p electrons, of which the p orbital along the axis of Vzz holds 1.30 electrons, and the two across it 1.15 each on average. These counts move charge from anions to cations, so they compare only between sites with like neighbours, and to about 0.03 electron. In our tests an imbalance of under 0.2 electron followed the gradient poorly. In a few test crystals an s electron was worth about −19 mm/s of shift, and a p electron +1."]}, "run_times": {"this_property": ["r²SCAN single point with electric field gradients, 2 runs (11 atoms): 47 s (378 k-points) and 1.9 min (792 k-points) on 16 vCPUs (Intel Xeon).", "r²SCAN single point (11 atoms, 378 k-points): 78 s on 16 vCPUs (Intel Xeon).", "Together these used 64 vCPU-minutes."]}}